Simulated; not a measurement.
{"formula": "Re2Co21B6", "space_group": "Fm-3m", "property": "magnetic ground state among collinear orders", "method": {"name": "r²SCAN", "program": "dft", "known_error": "On metals of V to Ni other than oxides and halides in our tests, it told rightly whether a magnet has a net moment or is an antiferromagnet in 82 of 96, made strong magnets' net moments 14% too large on average, and gave moments to 13 of 22 that have no magnetic order. Its competing phases and elements may have used any of our builds. Put on one zero, their energies agreed within 0.13 meV per atom in nine of ten, but about one magnetic run in fifty ended in another state."}, "notes": ["The moments are spins alone, and a site's is that within a sphere whose radius is about 0.4 of its atom's shortest bond.", "A label such as Co1 counts that element's sites, in the structure's order.", "The values with spin–orbit coupling rest on a further run, with no atom moved and the spins started along c. All the others leave it out.", "Moments that are too large can reverse the polarisation's sign, as they do in iron.", "r²SCAN puts the magnetic metals Cr, Fe and Co too low in energy beside many of their compounds, so one that has been made can seem unstable, most of all where that element is among its competing phases.", "In our tests r²SCAN made most magnetic metals' net moments too large, a few by over half. A weak moment can be several times too large, and even a large one may not be real."], "caution": "Some of these results are doubtful; see the notes after them.", "structure": {"cell": {"a": 10.379}, "sites": [["Re", "8c", 0.25, 0.25, 0.25], ["Co", "4a", 0, 0, 0], ["Co", "32f", 0.3815, 0.3815, 0.3815], ["Co", "48h", 0, 0.1711, 0.1711], ["B", "24e", 0.2755, 0, 0]], "relaxed_in": "r²SCAN", "starting_structure": "a measured one from the Crystallography Open Database"}, "values": {"magnetic_order": "ferromagnetic", "kind_of_order_is_decided_in_this_method": true, "net_moment_μB_per_formula_unit": 23.64, "magnetisation_T": 0.99, "site_moments_μB": {"Re": 0.03, "Co1": 2.11, "Co2": 0.53, "Co3": 1.58, "B": -0.07}, "spin_polarisation_at_fermi_level_percent": -56, "with_spin_orbit": {"sizes_of_spin_moments_μB": {"Co": {"from": 0.5, "to": 2.1}}, "net_spin_moment_μB_per_formula_unit": 23.37}, "without_it_on_the_same_k_points": {"sizes_of_spin_moments_μB": {"Co": {"from": 0.5, "to": 2.1}}, "net_spin_moment_μB_per_formula_unit": 23.38}, "list_of_orders": [{"order": "parallel spins", "energy_meV_per_magnetic_atom": 0}, {"order": "spins opposed in none of the Co3–Co3 pairs at 2.32 Å and all of the Co1–Co3 pairs at 2.51 Å", "energy_meV_per_magnetic_atom": 19.3}, {"order": "spins opposed in none of the Co3–Co3 pairs at 2.32 Å and half of the Co1–Co3 pairs at 2.51 Å (0.8 to 2.0 μB on only 5/7 of the Co)", "energy_meV_per_magnetic_atom": 67}]}, "ground_state": {"method": "r²SCAN", "program": "dft", "energy_above_hull_meV_per_atom": 34}, "notes_on_the_results": {"notes": ["By their coarse meshes of k-points, the list's energies can be several meV off.", "The polarisation is averaged over about 0.1 eV, and is negative since it favours the minority spin.", "This is the lowest state found from 11 collinear starts. The list's distances and energies, per Co, are from rougher runs with fewer k-points, on the structure relaxed from parallel spins. With the two compared states relaxed and with the full k-points, the best other state lies 19.0 meV per Co higher. The list leaves out further states, from +33 up."]}}